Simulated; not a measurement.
{"formula": "LuNiSi3", "space_group": "Cmmm", "property": "orbital make-up of the electronic states", "method": {"name": "r²SCAN, with Löwdin's projections of the states", "program": "our DFT code", "known_error": "In our tests on 61 crystals, our DFT code and VASP agreed within 0.05 eV on a centre and 1 point on a share nine times in ten, but another choice of orbitals often changes a share by 10 to 60% of itself, and typically moves a centre by 0.1 eV, or by 0.3 for an early metal's d and 0.7 for a metal's p."}, "notes": ["Our DFT code projects the states on free atoms' orbitals, made orthogonal by Löwdin's method, and our own script averages over energy, so counts and shares are approximate.", "A shell's centre is the mean energy of the middle 80% of its filled states, over all its element's atoms, and its marks are the means around their 10% and 90% points. Its count includes its share of the bonds, so a formally empty shell has one too.", "Energies are from the Fermi level, and states are counted down to −12 eV, or −17 for Lu 5d and Si 3p. A shell may have gaps between its marks, so its centre is a mean and needn't be a level. Weight in a distant band can pull a mark far out, and the centre too.", "Densities of states are of both spins, and are converged to about 5%, except beside narrow peaks and in dips. Those at the Fermi level are averaged over about 0.1 eV, so beside a steep edge they take in its tail.", "The rest of the states lies in shells that aren't named, such as most elements' outer s, or in no orbital, as between the atoms. Most metals' empty p shells aren't projected on, so their neighbours' counts and shares take in part of that weight.", "The d shell of Lu is wide enough to take in part of the neighbours' states, so its weight in the filled states and at the Fermi level can be too high.", "r²SCAN puts Lu's filled 4f levels too high, so their centre is too shallow.", "These states are calculated without spin–orbit coupling, which would split Lu 4f."], "structure": {"cell": {"a": 3.878, "b": 20.747, "c": 3.883}, "sites": [["Lu", "4i", 0, 0.1692, 0], ["Ni", "4j", 0, 0.3888, 0.5], ["Si", "4i", 0, 0.4434, 0], ["Si", "4j", 0, 0.0567, 0.5], ["Si", "4j", 0, 0.2821, 0.5]], "relaxed_in": "r²SCAN", "starting_structure": "a calculated one, made by putting other elements into a structure from the Materials Project or the Crystallography Open Database and relaxing it with the learned potential PET-OMat"}, "values": {"filled_shells": {"Lu 5d": {"electrons_per_atom": 2.5, "centre_eV": -3.31, "lower_mark_eV": -8.9, "upper_mark_eV": -0.6}, "Lu 4f": {"electrons_per_atom": 14.0, "centre_eV": -4.84, "lower_mark_eV": -4.9, "upper_mark_eV": -4.8}, "Ni 3d": {"electrons_per_atom": 8.9, "centre_eV": -3.08, "lower_mark_eV": -4.7, "upper_mark_eV": -1.5}, "Si 3p": {"electrons_per_atom": 2.9, "centre_eV": -4.14, "lower_mark_eV": -8.7, "upper_mark_eV": -1.2}}, "states_at_the_fermi_level_per_eV_per_atom": 0.23, "mean_states_per_eV_per_atom_in_ranges_from_the_fermi_level": {"−1.5 to 0 eV": 0.4, "−0.3 to 0 eV": 0.23, "0 to 0.3 eV": 0.19, "0 to 1.5 eV": 0.2}, "shares_at_the_fermi_level_percent": {"Lu 5d": 36, "Si 3p": 35, "Ni 3d": 18, "the rest": 10}, "states_at_the_fermi_level_per_eV_per_atom_of_its_element": {"Lu 5d": 0.41, "Lu 4f": 0.003, "Ni 3d": 0.21, "Si 3p": 0.13}}, "ground_state": {"method": "r²SCAN", "program": "our DFT code", "energy_above_hull_meV_per_atom": 0, "magnetic_order": "none"}, "notes_on_the_results": {"notes": ["Within 1.5 eV of the Fermi level the density of states, per eV and atom and averaged over about 0.1 eV, is highest (0.62) at the lower end of that range. Within 1.5 eV of the Fermi level it is lowest (0.14) at +0.75 eV."]}, "run_times": {"this_property": ["Our DFT code, r²SCAN single point with density of states (10 atoms, 9×9×9 k-mesh, 17×17×17 k-mesh for the density of states): 58 s on 16 vCPUs (Intel Xeon)."]}}